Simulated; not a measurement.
{"formula": "W6Fe7", "space_group": "R-3m", "property": "magnetic ground state among collinear orders", "method": {"name": "r²SCAN", "program": "dft", "known_error": "On metals of V to Ni other than oxides and halides in our tests, it told rightly whether a magnet has a net moment or is an antiferromagnet in 82 of 96, made strong magnets' net moments 14% too large on average, and gave moments to 13 of 22 that have no magnetic order. Its competing phases and elements may have used one too. Put on one zero, their energies agreed within 0.13 meV per atom in nine of ten, but about one magnetic run in fifty ended in another state."}, "notes": ["The moments are spins alone, and a site's is that within a sphere whose radius is about 0.4 of its atom's shortest bond.", "A label such as W2 counts that element's sites, in the structure's order.", "The values with spin–orbit coupling rest on a further run, with no atom moved and the spins started along c. All the others leave it out.", "r²SCAN puts the magnetic metals Cr, Fe and Co too low in energy beside many of their compounds, so one that has been made can seem unstable, most of all where that element is among its competing phases.", "r²SCAN can give a metal moments that are too large, or that the real one lacks, and can choose the wrong order."], "caution": "Some of these results are doubtful; see the notes after them.", "values": {"magnetic_order": "antiferromagnetic", "kind_of_order_is_decided_in_this_method": true, "net_moment_μB_per_formula_unit": 0.0, "site_moments_μB": {"W2": [0.04, -0.04], "W3": [0.11, -0.11], "Fe1": [2.63, -2.63], "Fe2": [2.25, -2.25]}, "with_spin_orbit": {"sizes_of_spin_moments_μB": {"Fe": {"from": 2.22, "to": 2.61}}}, "without_it_on_the_same_k_points": {"sizes_of_spin_moments_μB": {"Fe": {"from": 2.25, "to": 2.62}}}, "list_of_orders": [{"order": "the ground state's order (spins opposed in none of the Fe2–Fe2 pairs at 2.37 Å, none at 2.41 Å, none of the Fe1–Fe2 pairs at 2.43 Å, all of the Fe2–Fe2 pairs at 4.74 Å and none at 4.78 Å)", "energy_meV_per_magnetic_atom": -8.6}, {"order": "parallel spins", "energy_meV_per_magnetic_atom": 0}, {"order": "spins opposed in none of the Fe2–Fe2 pairs at 2.37 Å, none at 2.41 Å, half of the Fe1–Fe2 pairs at 2.43 Å, all of the Fe2–Fe2 pairs at 4.74 Å and none at 4.78 Å", "energy_meV_per_magnetic_atom": 22}]}, "structure": {"cell": {"a": 4.777, "c": 26.122}, "sites": [["W", "6c", 0, 0, 0.1679], ["W", "6c", 0, 0, 0.3487], ["W", "6c", 0, 0, 0.4521], ["Fe", "3a", 0, 0, 0], ["Fe", "18h", 0.1656, 0.8344, 0.7429]], "relaxed_in": "r²SCAN", "starting_structure": "a calculated one from the Materials Project"}, "ground_state": {"method": "r²SCAN", "program": "dft", "energy_above_hull_meV_per_atom": 129}, "notes_on_the_results": {"notes": ["By their coarse meshes of k-points, the list's energies can be several meV off.", "Spins are parallel out to 4.22 Å, and opposed in all of the Fe2–Fe2 pairs at 4.72 Å and in none of the Fe1–Fe1 pairs at 4.78 Å. The spins form (001) layers 2.0 to 4.7 Å apart, three up and three down.", "This is the lowest state found from 24 collinear starts. The list's distances and energies, per Fe, are from rougher runs with fewer k-points, on the structure relaxed from parallel spins. With the two compared states relaxed and with the full k-points, this state lies 9.6 meV per Fe below parallel spins. The list leaves out further states, from +55 up."]}}